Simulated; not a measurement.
{"formula": "PtSiS", "space_group": "Pca2_1", "property": "infrared spectrum", "method": {"name": "r²SCAN, from the harmonic vibrations at Γ and the Born charges", "program": "dft", "known_error": "In our tests of r²SCAN on 200 measured infrared and Raman lines of 41 crystals, half of the frequencies were within 1.6% and nine in ten within 7%, soft ones worst, but no intensity was compared with a measurement."}, "notes": ["By symmetry, the optical modes are 9A2, seen in Raman spectra alone; and 8A1 + 8B1 + 8B2, seen in both Raman and infrared spectra.", "Only a few kinds of bond are examined in naming a mode's motion, so it may also stretch others.", "The lines are at their harmonic, transverse frequencies. Stability away from Γ wasn't calculated. Intensities are areas, averaged over directions and for a mole of the formula as it's written. A relative one has the largest as 100, and is null where symmetry forbids the line. Brackets give the direction of the field that is absorbed. Only the main shares of the kinetic energy are given.", "The values leave out spin–orbit coupling.", "The remaining notes are on the crystal's structure and ground state.", "The gap in r²SCAN is typically 20 to 30% too narrow, by our tests."], "values": {"infrared_active_lines": 24, "strongest_line_cm-1": 452, "its_intensity_km_per_mol": 381, "total_intensity_km_per_mol": 1481, "highest_polar_longitudinal_frequency_cm-1": 485, "lines": [{"frequency_cm-1": 119, "symmetry": "A2", "relative_intensity": null, "raman_active": true, "kinetic_energy": "Pt 90%"}, {"frequency_cm-1": 120, "symmetry": "A1 (∥ c)", "relative_intensity": 2, "raman_active": true, "kinetic_energy": "Pt 89%"}, {"frequency_cm-1": 122, "symmetry": "B2 (∥ b)", "relative_intensity": 1, "raman_active": true, "kinetic_energy": "Pt 90%"}, {"frequency_cm-1": 122, "symmetry": "B1 (∥ a)", "relative_intensity": 2, "raman_active": true, "kinetic_energy": "Pt 89%"}, {"frequency_cm-1": 127, "symmetry": "A2", "relative_intensity": null, "raman_active": true, "kinetic_energy": "Pt 92%"}, {"frequency_cm-1": 130, "symmetry": "A2", "relative_intensity": null, "raman_active": true, "kinetic_energy": "Pt 92%"}, {"frequency_cm-1": 156, "symmetry": "B2 (∥ b)", "relative_intensity": 0, "raman_active": true, "kinetic_energy": "Pt 100%"}, {"frequency_cm-1": 156, "symmetry": "B1 (∥ a)", "relative_intensity": 0, "raman_active": true, "kinetic_energy": "Pt 99%"}, {"frequency_cm-1": 159, "symmetry": "A1 (∥ c)", "relative_intensity": 0, "raman_active": true, "kinetic_energy": "Pt 99%"}, {"frequency_cm-1": 266, "symmetry": "A2", "relative_intensity": null, "raman_active": true, "kinetic_energy": "S 49%, Si 40%"}, {"frequency_cm-1": 269, "symmetry": "A1 (∥ c)", "relative_intensity": 16, "raman_active": true, "kinetic_energy": "S 49%, Si 37%"}, {"frequency_cm-1": 276, "symmetry": "B1 (∥ a)", "relative_intensity": 7, "raman_active": true, "kinetic_energy": "S 50%, Si 34%, Pt 16%"}, {"frequency_cm-1": 276, "symmetry": "B2 (∥ b)", "relative_intensity": 8, "raman_active": true, "kinetic_energy": "S 52%, Si 35%"}, {"frequency_cm-1": 282, "symmetry": "A1 (∥ c)", "relative_intensity": 18, "raman_active": true, "kinetic_energy": "S 89%"}, {"frequency_cm-1": 291, "symmetry": "B1 (∥ a)", "relative_intensity": 16, "raman_active": true, "kinetic_energy": "S 90%"}, {"frequency_cm-1": 295, "symmetry": "A1 (∥ c)", "relative_intensity": 10, "raman_active": true, "kinetic_energy": "S 93%"}, {"frequency_cm-1": 295, "symmetry": "B2 (∥ b)", "relative_intensity": 0, "raman_active": true, "kinetic_energy": "S 87%"}, {"frequency_cm-1": 302, "symmetry": "A2", "relative_intensity": null, "raman_active": true, "kinetic_energy": "S 93%"}, {"frequency_cm-1": 314, "symmetry": "B2 (∥ b)", "relative_intensity": 5, "raman_active": true, "kinetic_energy": "S 90%"}, {"frequency_cm-1": 315, "symmetry": "A2", "relative_intensity": null, "raman_active": true, "kinetic_energy": "S 94%"}, {"frequency_cm-1": 327, "symmetry": "B1 (∥ a)", "relative_intensity": 10, "raman_active": true, "kinetic_energy": "S 92%"}, {"frequency_cm-1": 356, "symmetry": "A1 (∥ c)", "relative_intensity": 55, "raman_active": true, "kinetic_energy": "Si 91%"}, {"frequency_cm-1": 368, "symmetry": "B2 (∥ b)", "relative_intensity": 1, "raman_active": true, "kinetic_energy": "Si 90%"}, {"frequency_cm-1": 373, "symmetry": "B1 (∥ a)", "relative_intensity": 69, "raman_active": true, "kinetic_energy": "Si 91%"}, {"frequency_cm-1": 375, "symmetry": "A2", "relative_intensity": null, "raman_active": true, "kinetic_energy": "Si 94%"}, {"frequency_cm-1": 378, "symmetry": "A1 (∥ c)", "relative_intensity": 16, "raman_active": true, "kinetic_energy": "Si 91%"}, {"frequency_cm-1": 421, "symmetry": "A1 (∥ c)", "relative_intensity": 18, "raman_active": true, "kinetic_energy": "Si 55%, S 45%", "motion": "stretches Si–S"}, {"frequency_cm-1": 423, "symmetry": "B1 (∥ a)", "relative_intensity": 13, "raman_active": true, "kinetic_energy": "Si 90%"}, {"frequency_cm-1": 426, "symmetry": "B2 (∥ b)", "relative_intensity": 8, "raman_active": true, "kinetic_energy": "Si 80%, S 15%"}, {"frequency_cm-1": 428, "symmetry": "A2", "relative_intensity": null, "raman_active": true, "kinetic_energy": "Si 84%"}, {"frequency_cm-1": 445, "symmetry": "B1 (∥ a)", "relative_intensity": 13, "raman_active": true, "kinetic_energy": "Si 58%, S 42%", "motion": "stretches Si–S"}, {"frequency_cm-1": 447, "symmetry": "A2", "relative_intensity": null, "raman_active": true, "kinetic_energy": "Si 60%, S 39%", "motion": "stretches Si–S"}, {"frequency_cm-1": 452, "symmetry": "B2 (∥ b)", "relative_intensity": 100, "raman_active": true, "kinetic_energy": "Si 67%, S 31%", "motion": "stretches Si–S"}]}, "structure": {"cell": {"a": 5.799, "b": 5.886, "c": 5.746}, "sites": [["Pt", "4a", 0.0119, 0.2383, 0], ["Si", "4a", 0.1074, 0.1322, 0.3893], ["S", "4a", 0.1112, 0.6408, 0.1032]], "relaxed_in": "r²SCAN", "starting_structure": "a calculated one from the Alexandria database"}, "ground_state": {"method": "r²SCAN", "program": "dft", "energy_above_hull_meV_per_atom": 0, "magnetic_order": "none"}, "notes_on_the_results": {"notes": ["The Born charges, as means over directions and each element's atoms, are −1.97 for Pt, 3.40 for Si and −1.43 for S. A line's dipole needn't follow from the mean Born charges, since their principal values run from −2.64 to −1.60 for Pt and from −1.76 to −0.88 for S."]}, "run_times": {"this_property": ["r²SCAN DFPT Γ-point phonons, permittivity and Born charges with their ground state (12 atoms, 96 k-points, further k-points of its own for the field's response): 49 s on 16 vCPUs (AMD EPYC)."]}}